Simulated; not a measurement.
{"material": "amorphous Sb₃₈As₂₀Te₄₂", "nominal_atomic_percent": {"As": 20.0, "Sb": 38.0, "Te": 42.0}, "how_its_cells_were_made": "A learned potential (a NEP) cooled 6 melts of about 100 atoms (starting temperature 1200 K) at 0.7 to 6.3 K/ps, under 0.3 GPa, and another, PET-MAD, annealed them. VASP, in r²SCAN+rVV10 without spin, then relaxed each glass's atoms and volume at 0 K. The melts were cooled under a load, which was chosen to bring six trial glasses near their measured densities. So fast a quench leaves more disorder than a real glass has, and the composition may really crystallise or unmix.", "cell": "Number 3 of 6. One cell's values scatter about the glass's.", "atoms_in_the_cell": {"As": 20, "Sb": 38, "Te": 42}, "structure": {"method": "A learned potential's quench, last relaxed in r²SCAN+rVV10 by our DFT code.", "cubic_cell_side_angstrom": 14.986, "positions_angstrom": {"As": [[12.49, 6.62, 11.31], [9.54, 0.14, 10.41], [3.7, 6.28, 12.8], [0.19, 11.76, 7.38], [7.76, 10.49, 4.1], [8.0, 13.96, 5.6], [10.69, 6.52, 13.07], [12.0, 14.94, 10.64], [1.99, 14.69, 3.11], [13.17, 13.17, 2.37], [10.95, 3.9, 10.24], [9.04, 2.52, 11.02], [9.61, 1.05, 8.12], [1.36, 5.59, 12.93], [14.43, 5.09, 4.85], [10.22, 9.89, 12.89], [10.34, 14.52, 6.32], [8.18, 8.93, 13.95], [7.58, 1.32, 4.93], [10.14, 8.62, 1.75]], "Sb": [[3.04, 4.96, 7.67], [0.01, 14.35, 7.97], [11.79, 8.53, 14.57], [5.2, 0.06, 13.21], [3.72, 8.1, 10.86], [3.13, 11.89, 0.33], [5.89, 1.89, 2.19], [0.29, 3.43, 0.26], [12.0, 12.21, 10.78], [12.2, 0.47, 13.25], [1.27, 0.17, 11.14], [12.27, 8.45, 3.38], [0.91, 13.82, 0.08], [0.18, 13.03, 4.19], [4.07, 13.82, 4.55], [12.16, 5.51, 3.42], [10.67, 7.98, 5.72], [4.96, 4.31, 11.47], [4.4, 5.25, 4.35], [9.19, 5.68, 9.15], [7.16, 2.34, 7.41], [6.79, 5.66, 0.07], [7.12, 11.83, 11.08], [0.27, 5.21, 10.49], [11.41, 4.34, 14.49], [10.95, 7.96, 9.55], [3.39, 13.56, 9.85], [9.42, 10.56, 6.15], [10.23, 1.86, 4.84], [9.61, 11.26, 2.3], [6.28, 7.36, 6.04], [0.97, 1.93, 4.29], [7.79, 8.99, 7.94], [0.41, 7.97, 13.79], [12.95, 8.37, 7.51], [7.94, 13.02, 13.6], [3.9, 9.13, 6.46], [1.86, 6.91, 2.02]], "Te": [[13.76, 8.9, 11.68], [5.95, 2.99, 14.53], [8.85, 4.88, 6.53], [11.82, 11.82, 4.17], [12.59, 11.69, 7.98], [5.53, 10.74, 8.1], [4.01, 10.85, 4.16], [10.65, 12.27, 13.94], [9.51, 11.99, 9.48], [6.99, 9.03, 11.62], [13.65, 5.75, 1.0], [9.34, 5.1, 1.3], [4.42, 7.83, 2.41], [7.03, 10.89, 0.26], [10.56, 0.91, 2.19], [4.27, 2.85, 6.06], [9.66, 1.96, 13.48], [5.44, 5.72, 8.98], [14.14, 11.31, 0.72], [13.8, 2.79, 12.78], [1.44, 10.75, 2.69], [14.95, 13.05, 12.53], [2.48, 1.06, 13.59], [14.01, 1.78, 2.2], [11.77, 2.54, 8.16], [6.84, 4.36, 3.26], [0.96, 7.23, 4.71], [4.31, 12.39, 12.61], [7.78, 7.89, 3.66], [2.68, 4.14, 2.25], [6.7, 14.35, 7.84], [1.4, 11.27, 9.62], [1.48, 7.41, 9.23], [2.23, 3.25, 9.76], [13.74, 0.5, 5.64], [5.04, 13.46, 1.79], [7.42, 5.65, 12.29], [2.68, 14.89, 7.31], [13.51, 5.52, 7.25], [8.02, 14.9, 1.78], [2.47, 9.65, 12.93], [5.45, 0.87, 10.62]]}}, "density": {"method": "The volume that VASP's r²SCAN+rVV10 gave after the learned potential's quench.", "known_error": "It was about 4% under the measured density in 32 chalcogenide glasses and films.", "g_per_cm3": 5.67}, "thermal_conductivity": {"method": "Calculated by the harmonic theory of Allen and Feldman, in r²SCAN+rVV10 without spin, by our plane-wave PAW DFT code. That relaxed the cell's atoms again at its volume, to 0.003 eV/Å, and found its force constants by perturbation theory, at 300 eV and Γ. They were interpolated to 4×4×4 wavevectors, with the long-ranged forces of the Born charges. A mode's diffusivity sums its couplings to the others by the heat flux, and we gave that sum's delta function a Gaussian's standard deviation of 0.29 meV, which is four spacings of the lower half of the modes. The modes have Bose–Einstein statistics, and the structure is frozen at every temperature. Anharmonicity, the long free paths of sound waves, any electrons' heat and a film's interfaces are left out.", "known_error": "It usually reads low, and it failed its check on changes. For about 35 chalcogenide glasses and films at room temperature, it gave a median of about 0.75 of the measured value, and 0.6 to 1.15 for eight in ten. Most bulk selenides read about 0.7, as did Ge₂Sb₂Te₅, the best-measured film, while one laboratory's films and two Te-rich glasses mostly read high. It followed the changes among bulk Ge–Ga–Se glasses, but among like tellurides it did worse than assuming none. Other temperatures are unchecked, and many such glasses soften or crystallise below 600 K.", "cautions": ["Some of these results are doubtful; see the notes after them."], "at_300_k_w_per_m_k": 0.143, "along_x_y_and_z_at_300_k_w_per_m_k": [0.142, 0.126, 0.161], "by_temperature_w_per_m_k": {"100 K": 0.135, "150 K": 0.14, "200 K": 0.142, "250 K": 0.143, "300 K": 0.143, "400 K": 0.144, "500 K": 0.144, "600 K": 0.144}, "notes_on_the_results": {"cautions": ["In this cell, some interpolated modes away from Γ are imaginary, and are left out.", "In this cell, halving or doubling the Gaussian changes the value at 300 K by 21%.", "In this cell, halving or doubling the Gaussian changes the value at 100 K by 22%."]}}, "dielectric_response": {"method": "Perturbation theory in r²SCAN+rVV10 by our DFT code, on one shifted k-point, with the ions' part from the harmonic modes at Γ. One soft mode can dominate that part in a cell.", "known_error": "These weren't checked against measurements, and defect levels in a quenched cell's gap can inflate them. In 99 chalcogenide cells the electronic constant was a median 6% above that of a method in VASP, and the static one 9%. In this cell, the program warned that the k-points may be too few for this response.", "electronic_dielectric_constant": 18.7, "static_dielectric_constant": 34.3, "mean_born_charges_e": {"As": -0.18, "Sb": 2.08, "Te": -1.79}}, "notes_on_the_results": {"remarks": ["3 of the 6 melts showed Bragg peaks at first, and ended amorphous only when cooled again, faster."]}, "run_times": ["r²SCAN+rVV10 relaxation, perturbation theory with a field and Allen–Feldman sums in our DFT code (100 atoms): 3,171 s on 16 vCPUs (AMD EPYC)."]}